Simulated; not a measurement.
{"material": "amorphous SiO₂/largely crystalline HfO₂ with an oxide layer of 50% Nb and 50% Ta", "family": "dipole layers between amorphous silica and largely crystalline hafnia", "design": {"dopant": "Nb", "codopant": "Ta", "share": 50}, "added_cations_1e14_per_cm2": {"Nb": 3.63, "Ta": 3.63}, "method": "Learned potentials made this structure. NEP89 quenched the two films, and PET-MAD relaxed them, and then, with every mass set to 25 u, melted the middle of the stack at 5000 K, held it at 3200 K for 4.5 ps, cooled it to 1400 K in 9 ps and then to 100 K, and relaxed it. r²SCAN at 500 eV (PAW, Γ point, dipole correction) then relaxed it for up to 12 steps, towards 0.12 eV/Å. Atoms tagged 0 stayed where the potentials put them, and those tagged 2 moved as one body. The undoped stacks' and crystalline oxides' values were calculated beforehand in the DFT code, with the same PAW files. A threshold shift is the vacuum step of a blank, which is the same stack with a layer of HfO₂, less this stack's.", "check_against_measurements": "This method missed its check: for six elements, differences between mean shifts were 0.32 V off, where 0.25 was allowed and predicting no change gives 0.44. That supports a large change's direction, and not its size. The other quantities are unchecked. No measured shift was compared for Nb.", "limits": "There is no silicon channel, gate metal or fixed charge, and the layer was put at the interface by hand. The potentials have no explicit long-range electrostatics. PET-MAD's energies favour large dipoles more than r²SCAN's do, so it probably exaggerates differences between layers. The slab's free faces can set its gap. The melt's height is fixed by an assumed volume for each oxide, which the added thickness mostly repeats.", "note": "This is one small glass. Its step scatters from glass to glass by 0.6 to 1.2 V, depending on the layer, so only the mean of many is a prediction. A state's shares are as the DFT code divides it among the atoms, and another division would give other shares.", "zero_of_the_shifts": "The blank only adds HfO₂ to HfO₂, which should shift nothing, yet its vacuum step lies 0.26 ± 0.05 V from that of the stack with no layer, for an unknown cause. So the zero of these shifts is unsure by about that much, and those from the blank were mostly more negative than the measured ones. This layer's mean shift is negative from the blank and positive from the stack with no layer, so the calculation doesn't show which way it moves a threshold.", "threshold_shift_of_all_cells_V": {"mean": -0.201, "standard_error": 0.067, "cells": 128, "mean_from_the_stack_with_no_layer": 0.063}, "r2SCAN": {"vacuum_step_hafnia_less_silica_eV": -1.941, "slab_gap_eV": 3.905, "highest_filled_state_shares": {"O": 0.97, "Si": 0.03, "Hf": 0.0, "Ta": 0.0, "Nb": 0.0}, "lowest_empty_state_shares": {"O": 0.34, "Si": 0.0, "Hf": 0.09, "Ta": 0.03, "Nb": 0.54}, "threshold_shift_V": 0.602, "largest_force_left_eV_per_angstrom": 0.118, "dopants": {"Nb": {"effective_coordination_number": 4.34, "oxygen_bond_angstrom": 1.895, "share_of_its_oxygens_on_Si": 0.12, "share_of_its_oxygens_on_Hf": 0.53}, "Ta": {"effective_coordination_number": 5.49, "oxygen_bond_angstrom": 1.951, "share_of_its_oxygens_on_Si": 0.24, "share_of_its_oxygens_on_Hf": 0.43}}, "Si_O_Si_bridges": 44, "oxygens_on_one_Si": 8, "O_O_bonds": 0}, "structure_from_the_learned_potentials": {"cell_angstrom": [10.5, 10.5, 30.0], "elements": "O Si O O O O Si O O O Si O O O Si O O Si O Si O Si O O O Si O Si Si O Si Si O O O O Si O O O O O Si O O O O O Si Si Si Si O O O O O O O O Si O O Si Si Si O O Si O Si O Hf O O O Hf Hf Hf O O O Hf Hf O O O Hf Hf O O Hf O O O O Hf O O Hf Hf Hf O O O O O O Hf O Hf O O O O O Hf O Hf Hf O Hf O Hf O O O O O O Hf O Hf O O O O O Hf Hf O O O O O O O O Ta Ta Nb Nb O O Nb O O O O O O O O O O O O O O Nb Ta Ta", "tags": "1010111101100101101110101000101111011100001000010010101001000001011011002222222111221221121211111221122211222111212121212121212122112212121112111111111111111111111111111111", "positions_angstrom": [[5.132, 3.842, 12.029], [9.276, 6.598, 8.867], [0.95, 10.2, 9.69], [2.996, 5.014, 5.15], [7.367, 2.936, 10.89], [9.453, 8.997, 10.904], [7.98, 5.137, 14.541], [0.52, 0.219, 12.223], [1.563, 6.036, 6.881], [8.983, 6.428, 10.442], [1.807, 1.205, 12.114], [9.256, 2.443, 7.434], [2.486, 1.594, 8.874], [8.861, 7.413, 12.83], [8.118, 1.306, 7.323], [9.204, 1.029, 10.47], [3.117, 3.863, 10.094], [5.619, 5.34, 8.421], [2.951, 0.449, 11.229], [2.506, 0.2, 9.71], [6.853, 2.031, 13.271], [3.418, 9.474, 7.404], [0.916, 2.649, 17.618], [8.483, 7.932, 8.348], [4.902, 0.426, 13.366], [4.455, 5.193, 5.852], [5.246, 6.572, 5.49], [1.819, 4.564, 6.217], [6.434, 0.475, 12.88], [4.248, 5.209, 7.51], [3.611, 0.631, 14.309], [1.482, 3.63, 10.152], [9.568, 4.951, 14.85], [7.461, 6.645, 14.907], [0.328, 7.123, 8.813], [3.254, 5.84, 11.754], [10.27, 10.366, 10.814], [0.926, 4.892, 11.011], [0.644, 3.569, 8.721], [4.739, 2.2, 7.567], [10.146, 8.079, 6.439], [4.772, 8.794, 6.828], [9.694, 7.501, 11.457], [6.522, 4.073, 7.902], [7.016, 1.912, 6.289], [3.622, 9.763, 9.006], [6.17, 6.789, 7.948], [6.694, 0.432, 11.254], [5.922, 2.996, 6.81], [5.887, 7.631, 6.575], [7.631, 1.412, 10.33], [8.675, 8.676, 6.923], [9.567, 9.969, 14.497], [8.685, 10.321, 6.972], [1.239, 2.417, 11.206], [0.257, 4.085, 6.114], [2.465, 3.141, 6.738], [3.059, 9.579, 14.504], [2.119, 8.528, 7.257], [7.323, 1.287, 8.738], [10.026, 3.853, 7.567], [3.101, 0.407, 6.671], [5.366, 3.873, 5.55], [4.183, 4.713, 11.002], [0.922, 7.451, 7.32], [6.693, 3.37, 12.324], [7.479, 4.57, 13.1], [9.201, 5.213, 7.968], [1.629, 5.95, 12.02], [5.268, 5.374, 9.981], [3.167, 1.871, 7.419], [7.318, 8.254, 6.085], [9.538, 2.456, 23.321], [8.183, 9.46, 24.781], [2.932, 5.956, 24.791], [8.182, 5.955, 24.783], [9.55, 5.955, 23.314], [6.881, 4.203, 24.42], [9.55, 9.457, 23.312], [9.201, 5.835, 21.018], [7.288, 4.193, 15.69], [6.698, 6.019, 20.828], [1.636, 7.706, 24.421], [6.888, 7.706, 24.412], [1.418, 6.075, 21.052], [8.124, 0.72, 22.831], [5.733, 2.458, 24.849], [2.512, 4.344, 20.795], [5.191, 6.028, 19.4], [2.874, 4.198, 22.84], [9.23, 9.428, 21.157], [1.628, 0.708, 24.428], [1.456, 2.428, 20.988], [4.06, 9.535, 21.166], [3.99, 5.883, 21.219], [9.194, 7.732, 19.193], [0.054, 6.198, 19.425], [0.48, 2.456, 24.85], [5.403, 4.204, 23.036], [5.175, 2.235, 19.35], [10.494, 2.362, 19.561], [4.298, 5.956, 23.318], [0.154, 4.204, 23.038], [5.742, 5.961, 24.841], [0.847, 4.273, 19.49], [3.416, 2.799, 18.157], [2.887, 7.708, 22.837], [5.402, 0.71, 23.036], [4.286, 2.457, 23.328], [6.692, 2.316, 20.893], [2.59, 0.714, 20.762], [6.644, 9.356, 20.976], [5.744, 9.455, 24.842], [1.238, 0.692, 19.151], [5.413, 7.708, 23.024], [2.509, 9.598, 17.318], [6.881, 0.709, 24.42], [3.966, 2.484, 21.05], [4.298, 9.458, 23.32], [7.804, 0.625, 20.743], [2.924, 2.459, 24.809], [2.569, 7.756, 20.769], [8.125, 4.197, 22.832], [7.65, 4.13, 20.724], [0.491, 5.96, 24.845], [1.473, 9.503, 21.004], [2.932, 9.459, 24.792], [9.211, 2.579, 21.176], [0.154, 0.71, 23.037], [2.873, 0.72, 22.842], [2.521, 1.114, 17.331], [8.603, 3.749, 18.825], [1.63, 4.203, 24.427], [8.175, 2.458, 24.8], [3.214, 5.166, 18.93], [0.165, 7.707, 23.028], [1.22, 7.795, 19.202], [8.138, 7.708, 22.827], [10.482, 9.462, 19.449], [7.873, 7.678, 20.695], [6.346, 0.489, 19.204], [0.49, 9.453, 24.844], [2.137, 4.538, 15.868], [2.176, 7.197, 15.93], [5.04, 9.049, 17.42], [10.08, 7.518, 15.182], [4.009, 7.789, 19.378], [1.375, 5.75, 13.601], [5.232, 9.402, 19.508], [0.64, 6.008, 15.344], [2.009, 4.233, 17.632], [6.271, 7.655, 16.754], [8.798, 1.802, 16.478], [0.451, 5.627, 17.41], [3.346, 8.565, 16.048], [10.176, 9.635, 17.425], [9.193, 0.745, 19.312], [6.024, 5.959, 17.508], [3.873, 0.476, 19.119], [2.512, 1.542, 13.51], [6.187, 2.407, 17.502], [1.138, 0.926, 15.799], [7.197, 9.691, 13.547], [0.801, 7.316, 11.676], [6.493, 7.892, 19.024], [7.731, 8.754, 16.215], [3.834, 1.198, 15.796], [5.877, 4.131, 19.501], [4.969, 7.57, 15.453], [7.735, 3.169, 17.161], [9.97, 0.321, 16.076], [8.421, 8.411, 14.4]]}, "structure_after_r2SCAN": {"cell_angstrom": [10.5, 10.5, 30.0], "elements": "O Si O O O O Si O O O Si O O O Si O O Si O Si O Si O O O Si O Si Si O Si Si O O O O Si O O O O O Si O O O O O Si Si Si Si O O O O O O O O Si O O Si Si Si O O Si O Si O Hf O O O Hf Hf Hf O O O Hf Hf O O O Hf Hf O O Hf O O O O Hf O O Hf Hf Hf O O O O O O Hf O Hf O O O O O Hf O Hf Hf O Hf O Hf O O O O O O Hf O Hf O O O O O Hf Hf O O O O O O O O Ta Ta Nb Nb O O Nb O O O O O O O O O O O O O O Nb Ta Ta", "tags": "1010111101100101101110101000101111011100001000010010101001000001011011002222222111221221121211111221122211222111212121212121212122112212121112111111111111111111111111111111", "positions_angstrom": [[5.029, 3.799, 12.008], [9.276, 6.598, 8.867], [0.922, 10.204, 9.694], [2.996, 5.014, 5.15], [7.287, 2.879, 10.911], [9.416, 8.98, 10.914], [7.803, 5.051, 14.558], [0.479, 0.22, 12.221], [1.563, 6.036, 6.881], [8.96, 6.414, 10.429], [1.752, 1.217, 12.098], [9.256, 2.443, 7.434], [2.486, 1.594, 8.874], [8.761, 7.345, 12.801], [8.118, 1.306, 7.323], [9.14, 0.996, 10.508], [3.07, 3.884, 10.07], [5.619, 5.34, 8.421], [2.91, 0.466, 11.226], [2.487, 0.197, 9.702], [6.678, 1.945, 13.256], [3.418, 9.474, 7.404], [0.593, 2.55, 17.578], [8.483, 7.932, 8.348], [4.759, 0.308, 13.368], [4.455, 5.193, 5.852], [5.246, 6.572, 5.49], [1.819, 4.564, 6.217], [6.277, 0.394, 12.835], [4.248, 5.209, 7.51], [3.449, 0.538, 14.278], [1.446, 3.644, 10.15], [9.385, 4.856, 14.863], [7.282, 6.567, 14.868], [0.328, 7.123, 8.813], [3.188, 5.826, 11.774], [10.233, 10.35, 10.82], [0.868, 4.898, 10.996], [0.644, 3.569, 8.721], [4.739, 2.2, 7.567], [10.146, 8.079, 6.439], [4.772, 8.794, 6.828], [9.64, 7.484, 11.462], [6.522, 4.073, 7.902], [7.016, 1.912, 6.289], [3.622, 9.763, 9.006], [6.17, 6.789, 7.948], [6.589, 0.385, 11.217], [5.922, 2.996, 6.81], [5.887, 7.631, 6.575], [7.571, 1.369, 10.338], [8.675, 8.676, 6.923], [9.405, 9.846, 14.419], [8.685, 10.321, 6.972], [1.194, 2.428, 11.193], [0.257, 4.085, 6.114], [2.465, 3.141, 6.738], [2.788, 9.522, 14.403], [2.119, 8.528, 7.257], [7.323, 1.287, 8.738], [10.026, 3.853, 7.567], [3.101, 0.407, 6.671], [5.366, 3.873, 5.55], [4.126, 4.72, 10.991], [0.922, 7.451, 7.32], [6.567, 3.294, 12.321], [7.347, 4.474, 13.118], [9.201, 5.213, 7.968], [1.558, 5.937, 12.025], [5.231, 5.373, 9.98], [3.167, 1.871, 7.419], [7.318, 8.254, 6.085], [9.175, 2.36, 23.272], [7.82, 9.364, 24.732], [2.569, 5.86, 24.742], [7.819, 5.859, 24.734], [9.188, 5.858, 23.265], [6.518, 4.107, 24.371], [9.187, 9.361, 23.263], [8.866, 5.736, 20.959], [7.066, 4.155, 15.722], [6.364, 5.925, 20.76], [1.273, 7.609, 24.372], [6.524, 7.61, 24.363], [1.091, 5.978, 20.996], [7.761, 0.624, 22.782], [5.37, 2.362, 24.8], [2.19, 4.229, 20.749], [4.872, 5.928, 19.318], [2.511, 4.102, 22.791], [8.892, 9.332, 21.105], [1.265, 0.612, 24.379], [1.123, 2.318, 20.954], [3.725, 9.434, 21.121], [3.655, 5.789, 21.165], [8.895, 7.636, 19.146], [-0.247, 6.101, 19.375], [0.117, 2.36, 24.801], [5.04, 4.107, 22.987], [4.876, 2.141, 19.29], [10.189, 2.257, 19.514], [3.935, 5.86, 23.269], [-0.208, 4.107, 22.989], [5.38, 5.865, 24.792], [0.533, 4.168, 19.449], [3.098, 2.678, 18.142], [2.524, 7.612, 22.788], [5.039, 0.614, 22.987], [3.923, 2.361, 23.278], [6.356, 2.232, 20.847], [2.272, 0.614, 20.707], [6.307, 9.257, 20.948], [5.381, 9.358, 24.793], [0.947, 0.596, 19.099], [5.05, 7.611, 22.975], [2.215, 9.499, 17.252], [6.518, 0.613, 24.371], [3.638, 2.404, 20.996], [3.935, 9.362, 23.271], [7.485, 0.538, 20.691], [2.561, 2.363, 24.76], [2.253, 7.648, 20.713], [7.762, 4.101, 22.783], [7.327, 4.036, 20.665], [0.128, 5.863, 24.796], [1.144, 9.406, 20.954], [2.569, 9.363, 24.743], [8.872, 2.479, 21.125], [-0.209, 0.614, 22.988], [2.51, 0.624, 22.793], [2.234, 0.996, 17.273], [8.306, 3.614, 18.77], [1.266, 4.107, 24.378], [7.812, 2.362, 24.751], [2.911, 5.054, 18.891], [-0.198, 7.61, 22.979], [0.92, 7.697, 19.148], [7.775, 7.612, 22.778], [10.175, 9.363, 19.398], [7.55, 7.582, 20.635], [6.051, 0.396, 19.17], [0.127, 9.357, 24.795], [1.893, 4.409, 15.846], [2.017, 7.095, 15.893], [4.751, 8.986, 17.382], [9.88, 7.435, 15.192], [3.708, 7.691, 19.333], [1.22, 5.691, 13.585], [4.923, 9.306, 19.478], [0.448, 5.943, 15.312], [1.703, 4.117, 17.596], [6.007, 7.644, 16.693], [8.492, 1.67, 16.375], [0.213, 5.555, 17.368], [3.108, 8.531, 15.964], [9.924, 9.569, 17.376], [8.888, 0.645, 19.274], [5.61, 5.95, 17.404], [3.58, 0.373, 19.08], [2.435, 1.556, 13.505], [5.876, 2.27, 17.434], [0.877, 0.871, 15.739], [7.03, 9.599, 13.484], [0.746, 7.315, 11.696], [6.208, 7.816, 18.973], [7.502, 8.706, 16.162], [3.637, 1.015, 15.806], [5.596, 4.039, 19.391], [4.795, 7.675, 15.31], [7.442, 3.012, 17.117], [9.72, 0.224, 16.004], [8.222, 8.316, 14.349]]}, "run_times": ["melt and quench of 2 cells with the learned potential PET-MAD, 64 runs (172 atoms): 2,566 to 5,999 s each on 4 vCPUs (AMD EPYC, Intel Xeon).", "r²SCAN relaxation, 128 runs (172 atoms): 135 to 1,030 s each on 16 vCPUs (AMD EPYC, Intel Xeon).", "HSE06 single point, 4 runs (172 atoms): 442 to 1,088 s each on 16 vCPUs (AMD EPYC, Intel Xeon)."]}